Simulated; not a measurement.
{"formula": "Tb3CrSe6", "space_group": "Pnnm", "property": "effective masses", "method": {"name": "r²SCAN without spin–orbit coupling or phonons, as the bare bands' conductivity masses, averaged over each edge's carriers at 300 K", "program": "Our DFT code and BoltzTraP2 26.3.1", "known_error": "We have no test on magnets, whose masses depend strongly on the functional."}, "notes": ["A carrier's mass is the harmonic mean over directions.", "The distance to the next band is the least at one k-point, among the states within 0.1 eV of the edge.", "A density-of-states mass is that of one band with both spins which would hold as many carriers.", "Real 4f levels, which are left out, can lie within the gap, and then take the place of a band edge.", "The moments are held in their order, which a real crystal may have lost at 300 K. Another order, even of nearly the same energy, can halve or double a heavy mass.", "The remaining notes are on the crystal's structure and ground state.", "Tb is calculated as trivalent, with its 4f electrons held in the core, so their moment and levels are left out. Its PAW file is pslibrary's, regenerated with an added f projector that was set by agreement with VASP.", "r²SCAN can choose the wrong magnetic order, or give one to a crystal that really has none."], "caution": "Some of these results are doubtful; see the notes after them.", "values": {"electron_mass_mₑ": 0.42, "electron_masses_by_direction_mₑ": {"along c": 0.28, "along a": 0.55, "along b": 0.56}, "electron_density_of_states_mass_mₑ": 0.26, "effective_density_of_conduction_states_at_300_K_per_cm3": 3.4e+18, "conduction_bottom_at": "Γ", "distance_to_the_next_conduction_band_of_its_spin_eV": 0.26, "distance_to_the_conduction_bottom_of_the_other_spin_eV": 0.25, "hole_mass_mₑ": 0.51, "hole_masses_by_direction_mₑ": {"along b": 0.26, "along c": 0.61, "along a": 2.2}, "hole_density_of_states_mass_mₑ": 0.44, "effective_density_of_valence_states_at_300_K_per_cm3": 7.3e+18, "valence_top_at": "Γ", "distance_to_the_next_valence_band_of_its_spin_eV": 0.0, "distance_to_the_valence_top_of_the_other_spin_eV": 0.04}, "structure": {"cell": {"a": 13.946, "b": 16.793, "c": 3.937}, "sites": [["Tb", "4g", 0.2435, 0.0974, 0], ["Tb", "4g", 0.3185, 0.8521, 0], ["Tb", "4g", 0.4501, 0.2778, 0], ["Cr", "2a", 0, 0, 0], ["Cr", "2c", 0, 0.5, 0], ["Se", "4g", 0.1043, 0.2459, 0], ["Se", "4g", 0.1199, 0.8908, 0], ["Se", "4g", 0.181, 0.4797, 0], ["Se", "4g", 0.1889, 0.7101, 0], ["Se", "4g", 0.4177, 0.5765, 0], ["Se", "4g", 0.478, 0.098, 0]], "relaxed_in": "r²SCAN", "starting_structure": "a measured one from the Crystallography Open Database"}, "ground_state": {"method": "r²SCAN", "program": "our DFT code", "energy_above_hull_meV_per_atom": 6, "magnetic_order_without_4f_moments": "ferromagnetic", "kind_of_order_is_decided_in_this_method": false}, "notes_on_the_results": {"notes": ["The real crystal may be a metal, without these band edges.", "The remaining notes are on the crystal's structure and ground state.", "The magnetic order is undecided, since the lowest states are too close to rank with confidence.", "The gap depends on the order: in r²SCAN and on the same k-points, another state, with opposed spins and no net moment, has a gap that is 0.09 eV wider.", "Without a U, the gap in r²SCAN of a compound with moments on an open d shell can be several times too narrow."]}, "run_times": {"this_property": ["Our DFT code, r²SCAN single point with band energies, 8 runs (40 atoms, 60 k-points, spin-polarised): from 1.7 min (bands at 22 k-points) to 10 min (bands at 160 k-points) on 16 vCPUs (Intel Xeon), summing to 52 min.", "BoltzTraP2, band interpolation and Boltzmann transport (40 atoms, 15 bands, 311 irreducible k-points): 9 s on 4 vCPUs (Intel Xeon).", "Together these used 14 vCPU-hours."]}}